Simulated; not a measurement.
{"material": "amorphous Ga₀.₆Ta₀.₄O₁.₉ on monolayer MoSe₂", "family": "amorphous insulators on monolayer channels", "design": {"channel": "MoSe2", "host": "Ga", "guest": "Ta", "share": 0.4, "nitrogen": 0}, "what": "one periodic stack of amorphous Ga₀.₆Ta₀.₄O₁.₉ and monolayer MoSe₂, with two interfaces", "formula": "Ga26Mo12Ta18H8O88Se24", "method": "A stack is periodic, with one perfect trigonal prismatic sheet of 12 formula units between the two faces of a film of the insulator. The film was melted and quenched alone by the learned potential PET-MAD, with every mass set to 25 u, and four hydrogens on each face, which extra anions balance (two H₂O in an oxide). Restraints kept it within 21 Å, the anions apart, and each hydrogen on an anion near its face. That potential, with D3's dispersion, laid the sheet on the film and set the stack's height. Then r²SCAN+rVV10 relaxed its atoms for up to about eight steps at Γ, and r²SCAN at one other k-point lined up the sheet and the film's middle by the potentials at their atoms. The insulator's edges are medians over 6 cells of the glass alone, which PET-MAD quenched and r²SCAN relaxed. They are from PBE0 with 1/ε∞ of exact exchange, in one snapshot of PET-MAD's zero-point and 300 K vibrations. The sheet is cut from the 2H crystal, as r²SCAN+rVV10 relaxes that. Its edges are the free sheet's in HSE06, each moved as spin–orbit coupling moves r²SCAN's. The code is our DFT code, but for the crystal, the spin–orbit shifts and the glass's ε∞, which are VASP's.", "check_against_measurements": {"summary": "This method failed its check, against 20 barriers for holes by photoemission on MoS₂ and WS₂ of one or more layers. A change of insulator was 1.31 eV off (root mean square), where 0.5 was allowed and predicting no change gives 1.28. The values were 1.0 eV off, and the worst, one each of TiO₂ and ZnO, 2.5 eV. Three changes of channel on silica were 0.95 eV off, against 0.57. Six conduction edges by internal photoemission were from 0.4 eV too low to 1.4 eV too high. These figures are from before hydrogen was tethered to the anions in the melt. The channel's gap, which the barrier for electrons subtracts, is unchecked, as are the density, the permittivity and the bonds.", "properties": {}}, "caveats": ["The barriers rest on the dipoles of the film's faces, which the potential and the assumed amount of hydrogen set, and the standard errors leave that out. The potential feels no long-range field, and nothing keeps a film unpolarised. So a stack's barriers are for the film's middle, between faces whose own can differ by 2 eV. An insulator that is grown on a sheet may meet it quite differently, and its screening of the sheet's gap isn't included.", "A stack has a gap if r²SCAN gives it over 0.3 eV at its one k-point. The others are averaged in, and the mean is unsound if they are the majority.", "By our own rule, a cell is partly crystallised if its cations' strongest Bragg peak is over half a perfect crystal's. Glassy ones have 0.15 to 0.4 of it, and some lie between.", "The hybrid's gaps of these glasses can miss those of real films by about 2 eV either way. Silica's is 9.9 eV against a measured 8.9 (Afanas'ev and Stesmans, 2000).", "The quick quench leaves defects in some films, such as molecules of water, or silicon with under four anions."], "this_stack": {"electron_barrier_ev": 0.613, "hole_barrier_ev": 3.481, "r2scan_gap_at_one_k_point_ev": 1.962}, "mean_of_all_stacks": {"electron_barrier_ev": 0.911, "hole_barrier_ev": 3.182, "percent_with_a_gap": 100.0}, "partly_crystallised": false, "strongest_bragg_peak_of_the_cations": 0.216, "closest_pair_across_without_hydrogen": {"atoms": "Se–O", "angstrom": 3.03}, "hydrogens_on_no_anion": 0, "oxygens_with_two_or_more_hydrogens": 1, "quench_ps": 15.0, "structure_from_learned_potential": {"lattice_angstrom": [[11.46, 0.0, 0.0], [-5.73, 9.924, 0.0], [0.0, 0.0, 26.74]], "sites_fractional": [["Mo", 0.1859, 0.6692, 0.0661], ["Se", 0.8543, 0.336, 0.0033], ["Se", 0.8523, 0.3349, 0.127], ["Mo", 0.3531, 0.0022, 0.0656], ["Se", 0.0204, 0.6683, 0.0035], ["Se", 0.0184, 0.6691, 0.1278], ["Mo", 0.1848, 0.1675, 0.0647], ["Se", 0.8518, 0.8341, 0.0029], ["Se", 0.8516, 0.834, 0.1267], ["Mo", 0.3526, 0.5028, 0.0655], ["Se", 0.0185, 0.1686, 0.0032], ["Se", 0.0177, 0.1671, 0.1264], ["Mo", 0.5187, 0.8349, 0.0659], ["Se", 0.1858, 0.5026, 0.0042], ["Se", 0.1855, 0.502, 0.1276], ["Mo", 0.5203, 0.3352, 0.0646], ["Se", 0.186, 0.0008, 0.0032], ["Se", 0.1839, 0.0006, 0.1265], ["Mo", 0.6853, 0.6679, 0.0649], ["Se", 0.3523, 0.3357, 0.0032], ["Se", 0.3525, 0.3346, 0.1257], ["Mo", 0.8514, 0.0004, 0.065], ["Se", 0.5181, 0.6687, 0.0036], ["Se", 0.5196, 0.6684, 0.1275], ["Mo", 0.6868, 0.1687, 0.0646], ["Se", 0.3528, 0.8357, 0.0045], ["Se", 0.3527, 0.8365, 0.1281], ["Mo", 0.8532, 0.5025, 0.0652], ["Se", 0.5191, 0.1677, 0.0028], ["Se", 0.5221, 0.1695, 0.1263], ["Mo", 0.0179, 0.8335, 0.0649], ["Se", 0.6866, 0.502, 0.0028], ["Se", 0.6859, 0.5017, 0.1265], ["Mo", 0.0195, 0.3355, 0.0655], ["Se", 0.6846, 0.0003, 0.003], ["Se", 0.6862, 0.0023, 0.127], ["O", 0.549, 0.5835, 0.4322], ["O", 0.7193, 0.2972, 0.8871], ["Ta", 0.9482, 0.2339, 0.3681], ["Ga", 0.228, 0.7462, 0.8518], ["O", 0.0089, 0.5616, 0.4735], ["Ga", 0.6615, 0.1917, 0.4329], ["Ga", 0.9538, 0.0816, 0.2656], ["O", 0.298, 0.4255, 0.244], ["O", 0.1067, 0.6512, 0.798], ["Ga", 0.2285, 0.4562, 0.6867], ["O", 0.1107, 0.4068, 0.7419], ["O", 0.8417, 0.0277, 0.7784], ["O", 0.98, 0.3097, 0.4417], ["O", 0.3364, 0.224, 0.3084], ["O", 0.5587, 0.6975, 0.2712], ["Ga", 0.6667, 0.8863, 0.2676], ["O", 0.368, 0.1589, 0.2197], ["Ga", 0.7972, 0.8597, 0.7592], ["O", 0.5459, 0.2103, 0.5522], ["O", 0.1283, 0.6389, 0.574], ["Ta", 0.9561, 0.2036, 0.7542], ["Ta", 0.4827, 0.9821, 0.7785], ["O", 0.4431, 0.9764, 0.348], ["Ga", 0.2, 0.5747, 0.7716], ["O", 0.6493, 0.7412, 0.7212], ["O", 0.7395, 0.1747, 0.3749], ["O", 0.6541, 0.3542, 0.6381], ["O", 0.2493, 0.5012, 0.4397], ["Ta", 0.3735, 0.8663, 0.4075], ["O", 0.3483, 0.9071, 0.6354], ["O", 0.5105, 0.8284, 0.7851], ["Ta", 0.7705, 0.459, 0.6929], ["Ta", 0.1684, 0.8053, 0.5991], ["O", 0.1096, 0.732, 0.6656], ["O", 0.4271, 0.7718, 0.4609], ["O", 0.528, 0.9473, 0.7053], ["O", 0.8688, 0.1949, 0.6967], ["O", 0.0075, 0.135, 0.6221], ["Ta", 0.8706, 0.8461, 0.3391], ["O", 0.0282, 0.9898, 0.3084], ["Ta", 0.0976, 0.5094, 0.4237], ["Ta", 0.9892, 0.7802, 0.6939], ["O", 0.6729, 0.8065, 0.4899], ["O", 0.3765, 0.5142, 0.3484], ["O", 0.8153, 0.9562, 0.2291], ["O", 0.6779, 0.1025, 0.617], ["O", 0.8024, 0.647, 0.6637], ["O", 0.8895, 0.3003, 0.5846], ["O", 0.1127, 0.2574, 0.3479], ["O", 0.0204, 0.4327, 0.3617], ["Ga", 0.7314, 0.7062, 0.4553], ["O", 0.3582, 0.3034, 0.4048], ["O", 0.1465, 0.9736, 0.6678], ["O", 0.0681, 0.7871, 0.8631], ["O", 0.0799, 0.2621, 0.5234], ["Ga", 0.215, 0.07, 0.271], ["O", 0.9294, 0.0852, 0.412], ["Ga", 0.3669, 0.8878, 0.2828], ["Ta", 0.9486, 0.6916, 0.8053], ["Ga", 0.858, 0.1642, 0.6291], ["O", 0.9569, 0.9858, 0.5095], ["O", 0.628, 0.1367, 0.8069], ["O", 0.5413, 0.0134, 0.4491], ["O", 0.1499, 0.425, 0.6236], ["O", 0.8321, 0.7627, 0.8051], ["O", 0.8368, 0.5107, 0.8284], ["Ga", 0.2894, 0.3313, 0.3438], ["O", 0.5409, 0.4457, 0.2389], ["O", 0.7187, 0.5097, 0.4399], ["O", 0.0073, 0.808, 0.5913], ["O", 0.2052, 0.7008, 0.4028], ["O", 0.5444, 0.7787, 0.6456], ["O", 0.7449, 0.8963, 0.3322], ["O", 0.7657, 0.0769, 0.5005], ["Ga", 0.4943, 0.2817, 0.2667], ["Ta", 0.8338, 0.5035, 0.4947], ["Ga", 0.05, 0.0618, 0.6765], ["O", 0.3828, 0.047, 0.7427], ["Ta", 0.556, 0.4278, 0.4027], ["Ta", 0.9441, 0.1308, 0.4821], ["O", 0.3197, 0.6285, 0.7154], ["O", 0.3312, 0.1849, 0.4939], ["Ga", 0.4018, 0.656, 0.3083], ["Ga", 0.3526, 0.1451, 0.4305], ["O", 0.0891, 0.1671, 0.7314], ["Ga", 0.6325, 0.5851, 0.2803], ["O", 0.0602, 0.8444, 0.7565], ["O", 0.8089, 0.7026, 0.2952], ["O", 0.3118, 0.2846, 0.5851], ["O", 0.899, 0.6135, 0.7369], ["Ta", 0.6745, 0.715, 0.6462], ["O", 0.7714, 0.8228, 0.5938], ["O", 0.3098, 0.6311, 0.8277], ["Ga", 0.6212, 0.1095, 0.3194], ["O", 0.5401, 0.2485, 0.4142], ["Ga", 0.4154, 0.623, 0.4148], ["O", 0.8962, 0.8947, 0.6939], ["Ga", 0.5269, 0.9339, 0.6309], ["O", 0.2069, 0.6833, 0.9147], ["Ga", 0.3289, 0.0236, 0.68], ["Ga", 0.8972, 0.8345, 0.5479], ["O", 0.5531, 0.5417, 0.6217], ["Ta", 0.3657, 0.158, 0.5585], ["O", 0.919, 0.4673, 0.6612], ["O", 0.8195, 0.4684, 0.5618], ["Ga", 0.7084, 0.2784, 0.5869], ["Ga", 0.5004, 0.7734, 0.7185], ["O", 0.3572, 0.9113, 0.8303], ["O", 0.1227, 0.1522, 0.2353], ["O", 0.8302, 0.6835, 0.5064], ["Ta", 0.7725, 0.3185, 0.8178], ["O", 0.601, 0.4778, 0.339], ["O", 0.4509, 0.7591, 0.3687], ["O", 0.9204, 0.2947, 0.8113], ["O", 0.5666, 0.9714, 0.2707], ["O", 0.5153, 0.8908, 0.5595], ["O", 0.7581, 0.322, 0.4777], ["O", 0.5814, 0.4329, 0.7117], ["O", 0.8516, 0.7834, 0.4042], ["O", 0.2353, 0.9256, 0.2725], ["O", 0.3252, 0.3713, 0.6831], ["O", 0.8814, 0.1653, 0.3021], ["O", 0.2874, 0.9679, 0.4238], ["O", 0.4013, 0.1772, 0.6412], ["Ga", 0.151, 0.2852, 0.5849], ["O", 0.3102, 0.7123, 0.2718], ["Ta", 0.4732, 0.3692, 0.6565], ["Ta", 0.5873, 0.9059, 0.4982], ["O", 0.2588, 0.9695, 0.5578], ["O", 0.6165, 0.2472, 0.2912], ["O", 0.7476, 0.3482, 0.7481], ["Ga", 0.0152, 0.4742, 0.6051], ["H", 0.2824, 0.4856, 0.2233], ["H", 0.3905, 0.4423, 0.2362], ["H", 0.3533, 0.2124, 0.1953], ["H", 0.1805, 0.2512, 0.2355], ["H", 0.4016, 0.7014, 0.8155], ["H", 0.258, 0.6375, 0.9161], ["H", 0.0843, 0.8713, 0.877], ["H", 0.7437, 0.3737, 0.9084]]}, "structure_after_r2scan": {"lattice_angstrom": [[11.46, 0.0, 0.0], [-5.73, 9.924, 0.0], [0.0, 0.0, 26.74]], "sites_fractional": [["Mo", 0.1959, 0.6649, 0.0666], ["Se", 0.8633, 0.3305, 0.0039], ["Se", 0.8624, 0.3297, 0.1283], ["Mo", 0.3628, 0.9974, 0.0666], ["Se", 0.0294, 0.6632, 0.0041], ["Se", 0.0282, 0.6636, 0.1287], ["Mo", 0.1939, 0.1623, 0.0656], ["Se", 0.8614, 0.8292, 0.0036], ["Se", 0.8615, 0.8296, 0.1283], ["Mo", 0.3627, 0.4975, 0.0664], ["Se", 0.0279, 0.1629, 0.0035], ["Se", 0.0271, 0.1625, 0.1276], ["Mo", 0.529, 0.8306, 0.0668], ["Se", 0.1963, 0.4978, 0.0047], ["Se", 0.1952, 0.4971, 0.1283], ["Mo", 0.5299, 0.3297, 0.0658], ["Se", 0.1953, 0.9956, 0.0038], ["Se", 0.1931, 0.995, 0.1278], ["Mo", 0.6954, 0.663, 0.066], ["Se", 0.3622, 0.3303, 0.004], ["Se", 0.3617, 0.3294, 0.127], ["Mo", 0.8612, 0.9958, 0.0658], ["Se", 0.5284, 0.664, 0.0043], ["Se", 0.5298, 0.6637, 0.1288], ["Mo", 0.6963, 0.1632, 0.0657], ["Se", 0.3632, 0.8313, 0.0049], ["Se", 0.3625, 0.8315, 0.1292], ["Mo", 0.863, 0.497, 0.0662], ["Se", 0.529, 0.1627, 0.0038], ["Se", 0.5316, 0.1638, 0.128], ["Mo", 0.0274, 0.8287, 0.0659], ["Se", 0.6963, 0.4965, 0.0037], ["Se", 0.6963, 0.4966, 0.1281], ["Mo", 0.0289, 0.3299, 0.066], ["Se", 0.6944, 0.9956, 0.0037], ["Se", 0.6964, 0.9974, 0.1285], ["O", 0.5306, 0.5827, 0.4333], ["O", 0.7282, 0.2979, 0.8879], ["Ta", 0.9389, 0.242, 0.3696], ["Ga", 0.2302, 0.746, 0.8522], ["O", 0.9947, 0.5676, 0.4714], ["Ga", 0.648, 0.197, 0.4313], ["Ga", 0.959, 0.0945, 0.2737], ["O", 0.2981, 0.4224, 0.2426], ["O", 0.1083, 0.6542, 0.7974], ["Ga", 0.23, 0.457, 0.6864], ["O", 0.111, 0.4086, 0.741], ["O", 0.8447, 0.0297, 0.7774], ["O", 0.9695, 0.3139, 0.4409], ["O", 0.3326, 0.2266, 0.3085], ["O", 0.5557, 0.6957, 0.2731], ["Ga", 0.6667, 0.884, 0.2689], ["O", 0.3695, 0.1541, 0.2223], ["Ga", 0.7955, 0.8594, 0.7601], ["O", 0.5449, 0.2173, 0.5519], ["O", 0.1294, 0.6387, 0.5734], ["Ta", 0.9568, 0.2058, 0.7533], ["Ta", 0.4833, 0.9838, 0.7771], ["O", 0.4556, 0.9832, 0.3484], ["Ga", 0.2002, 0.577, 0.7705], ["O", 0.6505, 0.7411, 0.7209], ["O", 0.7398, 0.1839, 0.3774], ["O", 0.6568, 0.3544, 0.6401], ["O", 0.2357, 0.5066, 0.4435], ["Ta", 0.375, 0.876, 0.4053], ["O", 0.3466, 0.9076, 0.6347], ["O", 0.5143, 0.8319, 0.7837], ["Ta", 0.7768, 0.4626, 0.6941], ["Ta", 0.1668, 0.806, 0.5971], ["O", 0.1067, 0.7369, 0.6637], ["O", 0.4198, 0.7774, 0.4607], ["O", 0.5281, 0.9482, 0.704], ["O", 0.8674, 0.1947, 0.696], ["O", 0.0035, 0.1351, 0.6204], ["Ta", 0.866, 0.8452, 0.34], ["O", 0.0284, 0.9905, 0.3131], ["Ta", 0.092, 0.5235, 0.4229], ["Ta", 0.9917, 0.7858, 0.6959], ["O", 0.6664, 0.8104, 0.4886], ["O", 0.3541, 0.5079, 0.3496], ["O", 0.8258, 0.96, 0.2369], ["O", 0.6756, 0.1048, 0.6164], ["O", 0.8067, 0.6508, 0.6646], ["O", 0.8878, 0.3041, 0.5847], ["O", 0.0881, 0.2489, 0.3324], ["O", 0.0189, 0.4381, 0.3613], ["Ga", 0.7155, 0.7017, 0.4543], ["O", 0.3343, 0.2986, 0.4029], ["O", 0.1451, 0.9761, 0.6661], ["O", 0.0714, 0.7868, 0.8641], ["O", 0.0754, 0.2685, 0.5225], ["Ga", 0.2133, 0.0694, 0.2716], ["O", 0.9384, 0.098, 0.4111], ["Ga", 0.3747, 0.8956, 0.2836], ["Ta", 0.9494, 0.6916, 0.807], ["Ga", 0.8549, 0.1652, 0.6283], ["O", 0.9499, 0.9912, 0.5083], ["O", 0.6288, 0.1387, 0.8055], ["O", 0.534, 0.0183, 0.449], ["O", 0.1491, 0.4242, 0.6235], ["O", 0.8331, 0.763, 0.8051], ["O", 0.837, 0.5115, 0.8286], ["Ga", 0.2691, 0.3262, 0.3397], ["O", 0.5411, 0.443, 0.2396], ["O", 0.6924, 0.5025, 0.4425], ["O", 0.0093, 0.8092, 0.5839], ["O", 0.2007, 0.7053, 0.4007], ["O", 0.5476, 0.7806, 0.645], ["O", 0.7391, 0.8952, 0.3353], ["O", 0.7596, 0.0809, 0.4987], ["Ga", 0.4948, 0.2804, 0.2685], ["Ta", 0.8195, 0.5043, 0.4944], ["Ga", 0.0487, 0.0645, 0.6748], ["O", 0.3836, 0.048, 0.7409], ["Ta", 0.533, 0.426, 0.4026], ["Ta", 0.9393, 0.1378, 0.4812], ["O", 0.3199, 0.6306, 0.7143], ["O", 0.3276, 0.1837, 0.4917], ["Ga", 0.3972, 0.6548, 0.3088], ["Ga", 0.3372, 0.1429, 0.427], ["O", 0.0909, 0.1724, 0.729], ["Ga", 0.6307, 0.5841, 0.28], ["O", 0.0639, 0.8483, 0.758], ["O", 0.8054, 0.7029, 0.2958], ["O", 0.3034, 0.2812, 0.5831], ["O", 0.9025, 0.6173, 0.738], ["Ta", 0.6785, 0.7175, 0.6461], ["O", 0.7761, 0.8278, 0.5945], ["O", 0.3104, 0.6306, 0.8263], ["Ga", 0.653, 0.1214, 0.3129], ["O", 0.5243, 0.249, 0.4122], ["Ga", 0.3993, 0.6238, 0.4161], ["O", 0.897, 0.8972, 0.6943], ["Ga", 0.5257, 0.9349, 0.6302], ["O", 0.2052, 0.6763, 0.9136], ["Ga", 0.3289, 0.0262, 0.6781], ["Ga", 0.8939, 0.8382, 0.545], ["O", 0.5602, 0.5428, 0.6211], ["Ta", 0.3635, 0.1613, 0.5566], ["O", 0.9248, 0.4728, 0.6614], ["O", 0.8097, 0.4692, 0.5612], ["Ga", 0.7068, 0.2821, 0.5865], ["Ga", 0.5016, 0.7742, 0.7175], ["O", 0.3575, 0.9102, 0.8284], ["O", 0.1189, 0.15, 0.2374], ["O", 0.8166, 0.6832, 0.5056], ["Ta", 0.7748, 0.318, 0.8191], ["O", 0.5908, 0.4809, 0.3404], ["O", 0.4453, 0.7585, 0.3692], ["O", 0.9223, 0.2941, 0.8115], ["O", 0.5697, 0.9729, 0.2685], ["O", 0.5119, 0.8925, 0.5595], ["O", 0.7484, 0.3243, 0.4764], ["O", 0.5876, 0.4381, 0.7131], ["O", 0.8408, 0.7781, 0.4047], ["O", 0.2388, 0.9294, 0.2787], ["O", 0.3326, 0.3787, 0.6824], ["O", 0.8503, 0.163, 0.3036], ["O", 0.2776, 0.9675, 0.4198], ["O", 0.4011, 0.1814, 0.6404], ["Ga", 0.1467, 0.2859, 0.5835], ["O", 0.3114, 0.7184, 0.273], ["Ta", 0.4809, 0.3734, 0.6578], ["Ta", 0.581, 0.9094, 0.4975], ["O", 0.2625, 0.9732, 0.5571], ["O", 0.6211, 0.2509, 0.2926], ["O", 0.7563, 0.3523, 0.7485], ["Ga", 0.0178, 0.4761, 0.6051], ["H", 0.2797, 0.4769, 0.2198], ["H", 0.3896, 0.4375, 0.2343], ["H", 0.3616, 0.205, 0.1948], ["H", 0.1798, 0.2479, 0.2344], ["H", 0.403, 0.6987, 0.8151], ["H", 0.2503, 0.6245, 0.9148], ["H", 0.0768, 0.8563, 0.8857], ["H", 0.7282, 0.3606, 0.9119]]}, "definitions": "The barrier for holes is the channel's valence edge less the insulator's, and that for electrons is the insulator's conduction edge less the channel's. By our own rule, the glass's valence edge passes over one filled level for every 20 anions, which in oxides usually puts it 0.2 to 0.7 eV under the highest, and with nitrogen can put it further. Its conduction edge passes over up to as many empty levels that are spread over fewer than ten atoms.", "run_times": ["r²SCAN and HSE06 on the channel in our DFT code, 2 runs (3 to 12 atoms): 10 to 58 s each on 16 vCPUs (AMD EPYC).", "melt, quench and vibrations of the glass with PET-MAD, 6 runs (110 atoms): 1,133 to 1,298 s each on 4 vCPUs (Intel Xeon).", "r²SCAN relaxation of the glass in our DFT code, 6 runs (110 atoms): 248 to 396 s each on 16 vCPUs (AMD EPYC, Intel Xeon).", "levels of the glass in our DFT code, once with HSE06 and twice with dielectric-dependent PBE0, 6 runs (110 atoms): 344 to 570 s each on 16 vCPUs (AMD EPYC).", "melt and quench of the film with PET-MAD, 16 runs (140 atoms): 1,173 to 3,253 s each on 4 vCPUs (AMD EPYC, Intel Xeon).", "relaxation of the sheet on the film with PET-MAD and D3, 16 runs (176 atoms): 311 to 1,115 s each on 4 vCPUs (AMD EPYC, Intel Xeon).", "r²SCAN+rVV10 relaxation of the stack in our DFT code, 16 runs (176 atoms): 82 to 268 s each on 16 vCPUs (AMD EPYC, Intel Xeon)."]}